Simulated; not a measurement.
{"formula": "AgCd2GaS4", "space_group": "Pmn2_1", "property": "the band gap in LAK, TASK, mTASK or HLE17, semilocal stand-ins for a hybrid", "method": {"name": "a meta-GGA made for gaps, starting from the crystal as relaxed in r²SCAN", "program": "VASP 6.6.1", "settings": {"functional": "LAK"}, "run_in": "LAK", "in_general": "Each meta-GGA is self-consistent on the ground state's structure and magnetic order, without spin–orbit coupling. Against measured gaps, our mean signed errors for s–p semiconductors and for insulators over 4.5 eV were: TASK +0.1 and −0.5 eV, mTASK +0.4 and +0.5, LAK −0.2 and −2.4, HLE17 −0.3 and −1.7, and r²SCAN −0.6 and −2.5. All were low for oxides with empty d shells, and TASK averaged −0.7 in oxides and fluorides. VASP gives the levels, and our own scripts find the band edges. Any check in GPAW calls Libxc through a wrapper of our own for LAK and HLE17, and makes some of its PAW files afresh."}, "structure": {"cell": {"a": 8.178, "b": 6.926, "c": 6.631}, "sites": [["Ag", "2a", 0, 0.1596, 0], ["Cd", "4b", 0.2472, 0.3239, 0.496], ["Ga", "2a", 0, 0.8228, 0.4998], ["S", "2a", 0, 0.1338, 0.6146], ["S", "2a", 0, 0.8201, 0.1557], ["S", "4b", 0.2324, 0.6749, 0.6125]], "relaxed_in": "r²SCAN", "starting_structure": "a measured one from the Crystallography Open Database"}, "values": {"band_gap_in_LAK_in_eV": 1.96, "excess_of_the_least_direct_gap_over_the_band_gap_in_LAK_in_eV": 0}, "notes_on_the_results": {"notes": ["Band gap in LAK, by VASP, on the structure that r²SCAN gave: 1.96 eV, direct, at Γ.", "Band gap in r²SCAN itself, by our DFT code in the ground state: 1.59 eV, direct, at Γ."]}, "run_times": {"this_calculation": ["VASP, LAK ground state and band-edge search (16 atoms, 36 k-points): 13 min on 16 vCPUs (AMD EPYC)."]}}